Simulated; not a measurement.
{"formula": "YCu2", "space_group": "Imma", "property": "relaxed structure and ground state", "method": {"name": "optB86b-vdW", "program": "VASP 6.6.1", "in_general": "The crystal is relaxed with density functional theory in VASP, a plane-wave PAW code, using optB86b-vdW, a nonlocal van der Waals functional, with spin. DFT starts from a learned potential's guess (PET-MAD or PET-OMat) where that lies near the starting structure, and from the starting structure too where the guess goes far. A few collinear magnetic orders are tried wherever a moment survives, and the relaxation keeps the starting symmetry unless such an order lowers it. All this is at 0 K, for perfectly ordered crystals, without zero-point energy, spin–orbit coupling or a Hubbard U. VASP gives the energies, forces and stresses, and our own optimiser moves the atoms and the cell, with the stress corrected for the finite cutoff."}, "values": {"volume_Å3_per_atom": 17.55, "density_g_per_cm3": 6.81, "formation_energy_eV_per_atom": -0.292, "band_gap_eV": 0.0, "magnetic_order": "none"}, "structure": {"cell": {"a": 4.256, "b": 6.776, "c": 7.302}, "sites": [["Y", "4e", 0, 0.25, 0.0433], ["Cu", "8h", 0, 0.0505, 0.6646]], "relaxed_in": "optB86b-vdW", "starting_structure": "a measured one from the Crystallography Open Database", "before_relaxation": {"space_group": "Imma", "cell": {"a": 4.308, "b": 6.891, "c": 7.303}, "sites": [["Y", "4e", 0, 0.25, 0.046], ["Cu", "8h", 0, 0.052, 0.662]]}}, "measured": ["Measured at an unlisted temperature: a = 4.308 Å, b = 6.891 Å and c = 7.303 Å (Kejriwal and Ryba, Acta Crystallographica 16, 853, 1963; COD 2310298). The relaxed volume is 2.9% smaller. In the measured cell, the relaxed fractional coordinates put every atom within 0.03 Å of its measured place."], "notes_on_the_results": {"notes": ["Relaxed YCu₂: space group Imma, 6 atoms in the primitive cell, 17.55 Å³ per atom, 6.81 g/cm³", "Neighbours: Y has 12 Cu (4 at 2.94, 2 at 2.95 and 6 at 3.08 Å) and 4 Y (2 at 3.45 and 2 at 3.69 Å). Cu has 4 Cu (2 at 2.47, 1 at 2.50 and 1 at 2.70 Å) and 6 Y (2 at 2.94, 1 at 2.95 and 3 at 3.08 Å).", "Formation energy: −0.292 eV per atom, from hcp Y (space group P6_3/mmc) and fcc Cu (space group Fm-3m).", "Magnetism: no moments. No lower state came from starting with parallel spins.", "Band gap (optB86b-vdW): none, so it is a metal. The density of states at the Fermi level, averaged over about 0.1 eV, is 0.59 per eV per atom."]}, "run_times": {"this_calculation": ["VASP, optB86b-vdW single point, 4 runs (6 atoms): from 43 s (256 k-points, light settings) to 2.5 min (500 k-points) on 16 vCPUs, summing to 6.0 min.", "The learned potential PET-OMat, finite-difference Hessian to precondition DFT's relaxation, 2 runs (6 atoms): 7 to 8 s each on 4 vCPUs (AMD EPYC).", "VASP, optB86b-vdW relaxation, 2 runs (6 atoms): 3.5 min (180 k-points, 4 steps) and 6.1 min (500 k-points, 5 steps) on 16 vCPUs (AMD EPYC).", "VASP, optB86b-vdW single point with band energies (6 atoms, 500 k-points, bands at 228 k-points): 3.5 min on 16 vCPUs (AMD EPYC).", "Together these used 5.1 vCPU-hours."]}}